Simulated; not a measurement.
{"formula": "CuZn", "space_group": "Pm-3m", "property": "the elastic constants, and the bulk, shear and Young's moduli", "method": {"name": "small strains, starting from the crystal as relaxed in revPBE", "program": "our DFT code", "run_in": "revPBE", "as_run": ["Our DFT code strained the relaxed crystal, in revPBE."], "in_general": "The cell is strained slightly along each independent direction, its atoms are relaxed, and the elastic constants are read from the stresses, in the ground state's own method and magnetic order. The moduli are Hill's means for a dense polycrystal at 0 K. They say how a perfect crystal gives at first, and nothing of when it yields or breaks. Our DFT code, VASP or ABINIT gives the forces and stresses, and our own scripts fit the constants to them. Outside our DFT code they also relax the atoms, and they correct VASP's stress for its cutoff."}, "notes": ["Our DFT code strained the relaxed crystal, in revPBE."], "caution": "Some of these results are doubtful; see the notes after them.", "structure": {"cell": {"a": 2.991}, "sites": [["Cu", "1a", 0, 0, 0], ["Zn", "1b", 0.5, 0.5, 0.5]], "relaxed_in": "revPBE", "starting_structure": "a measured one from the Crystallography Open Database"}, "values": {"bulk_modulus_in_GPa": 105, "shear_modulus_in_GPa": 31, "Young's_modulus_in_GPa": 85}, "notes_on_the_results": {"notes": ["Elastic constants in GPa (atoms relaxed under strains of about 2%): C₁₁ = 112, C₁₂ = 102, C₄₄ = 81.4.", "A polycrystal, by Hill's mean: bulk modulus 105 GPa, shear modulus 31.1 GPa, Young's modulus 85.0 GPa, Poisson's ratio 0.37. The crystal is so anisotropic that the mean is only a rough guide, since Reuss's and Voigt's bounds put the shear modulus between 11.4 and 50.8 GPa."]}, "run_times": {"this_calculation": ["Our DFT code, revPBE relaxation in a fixed cell for the elastic constants, 2 runs (2 atoms, 27×27×27 k-mesh, 1 step): 5 s each on 16 vCPUs (AMD EPYC)."]}}